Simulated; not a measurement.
{"formula": "Y4As2TeSe", "space_group": "P2/m", "property": "Bader charges", "method": {"name": "r²SCAN+rVV10, with Bader's analysis of the density", "program": "our DFT code", "known_error": "In our tests on over 100 crystals, our DFT code's and VASP's mean charges of an element differed by 0.01 e in the median, and by about 0.3 e at most, in perchlorates, where our DFT code's match a calculation with all the electrons."}, "notes": ["Sites are numbered by element in the order of the structure's list, and are given only where an element's atoms differ by 0.05 e or more.", "A Bader charge is not an oxidation state: in a salt it's usually smaller, and in an alloy it also counts how the atoms share the space.", "Our own script averages the atoms' charges, and gives any maximum of the density on a bond between two like atoms of a non-metal or metalloid to those atoms.", "Electrons between the atoms, as in an electride, count as an atom's unless the density has a maximum there.", "The values leave out spin–orbit coupling."], "structure": {"cell": {"a": 7.169, "b": 4.135, "c": 7.264, "beta": 109.18}, "sites": [["Y", "2m", 0.2659, 0, 0.7757], ["Y", "2n", 0.2503, 0.5, 0.2302], ["As", "1a", 0, 0, 0], ["As", "1e", 0.5, 0.5, 0], ["Te", "1f", 0, 0.5, 0.5], ["Se", "1g", 0.5, 0, 0.5]], "relaxed_in": "r²SCAN+rVV10", "starting_structure": "a calculated one from the Alexandria database"}, "values": {"mean_charges_e": {"Y": 1.75, "As": -2.0, "Te": -1.46, "Se": -1.52}, "charges_of_unlike_sites_e": {"As1": -1.97, "As2": -2.03}, "mean_basin_volumes_Å3": {"Y": 16.1, "As": 33.4, "Te": 38.7, "Se": 33.7}}, "ground_state": {"method": "r²SCAN+rVV10", "program": "our DFT code", "energy_above_hull_meV_per_atom": 23, "magnetic_order": "none"}, "run_times": {"this_property": ["Our DFT code, r²SCAN+rVV10 single point with Bader charges (8 atoms, 420 k-points): 10 s on 16 vCPUs (AMD EPYC)."]}}